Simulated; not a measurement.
{"formula": "LiUBr6", "space_group": "C2", "property": "band gap", "method": {"name": "HSE06, without phonons or spin–orbit coupling", "program": "dft", "known_error": "We have no test on such magnets, and in our tests on four magnetic dioxides of actinides HSE06 missed the measured gap by 0.3 eV on average."}, "notes": ["Whether the gap is direct is judged in the zone of the magnetic cell, which is twice as large as the crystal's primitive cell and folds its bands.", "Spin–orbit coupling, which is left out, splits a partly filled f shell, and may change this gap markedly.", "The remaining notes are on the crystal's structure and ground state.", "A partly filled 5f shell has several states in r²SCAN, and a calculation can end in one that is up to 0.1 eV per atom above the lowest, with another gap and another ranking of the magnetic orders.", "The ground state's moments on uranium are the spins alone, without the orbital moments that spin–orbit coupling brings. The real moments on uranium, and their order, may be quite different, or they may vanish.", "r²SCAN puts the filled 5f levels of uranium too high and the empty ones too low, so the real gap may be much wider than r²SCAN's, as it was by 1.5 to 2 eV in our tests of three dioxides.", "r²SCAN+rVV10 can choose the wrong magnetic order, or give one to a crystal that really has none."], "caution": "The crystal's structure or ground state is in some doubt; see the notes after the results.", "structure": {"cell": {"a": 6.77, "b": 11.609, "c": 6.723, "beta": 110.14}, "sites": [["Li", "2a", 0, 0, 0], ["U", "2b", 0, 0.1581, 0.5], ["Br", "4c", 0.2371, 0.993, 0.7551], ["Br", "4c", 0.2433, 0.319, 0.7506], ["Br", "4c", 0.2477, 0.1538, 0.2618]], "relaxed_in": "r²SCAN+rVV10", "starting_structure": "a calculated one, made by putting other elements into a structure from the Materials Project or the Crystallography Open Database and relaxing it with the learned potential PET-OMat"}, "values": {"band_gap_eV": 2.72, "gap_type": "direct", "least_direct_gap_eV": 2.72, "band_gap_with_spin_orbit_eV": null}, "ground_state": {"method": "r²SCAN+rVV10", "program": "dft", "energy_above_hull_meV_per_atom": 16, "band_gap_eV": 1.59, "band_gap_with_spin_orbit_eV": 1.34, "magnetic_order": "antiferromagnetic"}, "notes_on_the_results": {"notes": ["HSE06 with spin–orbit coupling isn't set up here for magnets. The change that the coupling makes in r²SCAN+rVV10 would leave a gap of 2.47 eV, but what it does to this partly filled shell there needn't hold in HSE06.", "The remaining notes are on the crystal's structure and ground state.", "The crystal's relaxation moved far from the starting structure.", "The crystal's strongest bonds, judged by their lengths, formed chains before its relaxation, and now form a three-dimensional network.", "The crystal lies 16 meV per atom above another structure of this formula, one built by analogy with a form of BaUI₆, in space group C2/c."]}, "run_times": {"this_property": ["HSE06 single point with band energies, 2 runs (16 atoms, 18 k-points, bands at 5 k-points, spin-polarised): 4.4 to 6.5 min each on 16 vCPUs.", "PBEsol+U single point, 2 runs (16 atoms, 9 k-points, spin-polarised): 15 to 39 s each on 4 vCPUs (Intel Xeon).", "PBEsol+U search for the lowest filling of the orbitals (16 atoms, 9 k-points, spin-polarised, light settings): 91 s on 4 vCPUs (Intel Xeon).", "Together these used 3.0 vCPU-hours."]}}